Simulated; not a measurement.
{"formula": "CrFeRh", "space_group": "I4mm", "property": "magnetocrystalline anisotropy and orbital moments", "method": {"name": "r²SCAN with spin–orbit coupling, in the projected form, by second variation, summed by tetrahedra", "program": "dft", "known_error": "On 20 ferromagnetic metals in our tests, given their measured structures and orders, it had the measured easy direction for 16 and the anisotropy constant within a factor of two for 10, but another order can reverse its sign. r²SCAN has no unique form for spins that can tilt. On 60 random magnets with small cells, in the DFT code but with smearing, older PAW data and coarser k-meshes, the spin–orbit part in its multicollinear form, which we trust less, differed from the projected form's by a median of 21%, and had the other sign for 6. In the projected form, second variation came within 10% of self-consistent runs for 56 of the 58 of those that had both."}, "notes": ["These values belong to the calculated collinear order, which may well not be the real one, and another order would have others.", "In the calculated order, spins are opposed in all of the Cr–Fe pairs at 2.52 Å and in none at 3.01 Å. The real crystal's pattern can be another.", "The anisotropy is for 0 K, and includes the dipolar energy. We haven't tested the orbital moments against measurements.", "The remaining notes are on the crystal's structure and ground state.", "r²SCAN puts the magnetic metals Cr, Fe and Co too low in energy beside many of their compounds, so one that has been made can seem unstable, most of all where that element is among its competing phases.", "r²SCAN can give a metal moments that are too large, or that the real one lacks, and can choose the wrong order.", "r²SCAN's large moments on Cr made several metals' volumes over 5% too large in our tests."], "caution": "The crystal's structure or ground state is in some doubt; see the notes after the results.", "structure": {"cell": {"a": 3.055, "c": 8.607}, "sites": [["Cr", "2a", 0, 0, 0], ["Fe", "2a", 0, 0, 0.3495], ["Rh", "2a", 0, 0, 0.6822]], "relaxed_in": "r²SCAN", "starting_structure": "a calculated one from the Alexandria database"}, "values": {"anisotropy_constant_MJ_per_m3": -1.84, "anisotropy_energy_meV_per_magnetic_atom": -0.23, "easy_plane_at_right_angles_to": "c", "direction_is_clear_of_the_k_point_error": true, "orbital_moments_μB": {"spins along c": {"Cr": -0.015, "Fe": 0.052, "Rh": 0.044}, "spins along b": {"Cr": -0.003, "Fe": 0.044, "Rh": 0.044}}}, "ground_state": {"method": "r²SCAN", "program": "dft", "energy_above_hull_meV_per_atom": 135, "magnetic_order": "antiferromagnetic"}, "notes_on_the_results": {"notes": ["Spin–orbit coupling is added to the collinear state by second variation. In r²SCAN the spin moments within atomic spheres are Cr ±2.87, Fe ±3.12, Rh ±0.76 μB. The magnetic atoms are taken to be those of Cr and Fe.", "The spins lie in the plane at right angles to c. Along c they cost 0.231 meV per magnetic atom more, so K = −1.84 MJ/m³, to within about 0.04 from the k-points and how they are summed.", "In meV per magnetic atom, the energy along b less that along c is made of −0.172 from spin–orbit coupling in second variation with smearing, +0.006 from removing the smearing and −0.065 from the dipolar fields between the atoms (without a sample's shape). Half the change in each element's spin–orbit energy is Cr +0.004, Fe +0.070, Rh −0.240. That splits what two elements cause together equally between them, and would add up to the first part if second order were exact.", "Orbital moments are means over a site's atoms, projected on orthogonalised (Löwdin) atomic orbitals, in second variation, and positive where parallel to the atom's spin.", "The dipolar part is summed over the spin density of the run without spin–orbit coupling. It leaves out each atom's field on itself, taking an atom to be all the points that lie nearest to it. With touching spheres as the atoms, it would be −0.063 meV per magnetic atom, in place of −0.065.", "In its projected form, r²SCAN sees the spin density only along the direction that is being tested, so a tilt of the spins away from that direction has no exchange field.", "The finest k-mesh has 3,456 points. The directions' energies are summed on it by tetrahedra, which have no smearing but converge more slowly with the k-mesh. The density, the spin and orbital moments and the elements' shares have a Gaussian smearing of 0.1 eV. The PAW data and the cutoff, of 561 eV, are the defaults of the DFT code.", "The remaining notes are on the crystal's structure and ground state.", "The crystal's relaxation moved far from the starting structure.", "The crystal's relaxation began in space group Imm2 with 3 atoms in the primitive cell, and ended within 0.03 Å of the higher symmetry of space group I4mm.", "The ground state leaves out spin–orbit coupling, which is strong on Rh, and can change or remove the moments, and with them the order and any gap."]}, "run_times": {"this_property": ["r²SCAN single point (6 atoms, 432 k-points, spin-polarised): 20 s on 4 vCPUs (Intel Xeon).", "NumPy and SciPy, dipolar sum over the spin density: 2 s on 4 vCPUs (Intel Xeon).", "r²SCAN single point with force-theorem magnetic anisotropy, continued from the converged state (6 atoms, 432 k-points, 3,456-point k-mesh for the non-self-consistent bands, spin-polarised): 4.7 min on 4 vCPUs (Intel Xeon).", "Together these used 20 vCPU-minutes."]}}